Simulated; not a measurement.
{"formula": "Sc2PtZn", "space_group": "Fm-3m", "property": "optical response and colour of a metal", "method": {"name": "r²SCAN", "program": "dft", "known_error": "In our tests on 21 metals, its reflectance near 633 nm missed the measured one by 4 percentage points in the median, but by 19 to 28 in copper, TiN and AuAl₂, and in an earlier test by 38 in VN."}, "notes": ["The spectrum is that of independent particles, without local fields or spin–orbit coupling. The free electrons' damping isn't calculated, but taken as 0.1 eV. The transitions between bands are smeared by 0.1 eV, and their lifetimes, which would smooth peaks and dips, are left out.", "A reflectance is a flat surface's at normal incidence, and the colour is that of its mirror reflection in daylight. They and ε are means over polarisations. The film is free-standing and has that mean ε, and the sunlight is AM1.5G. The sphere is far smaller than the wavelength, and a value for a range is a mean over photon energy. The dip is the lowest clear local minimum from 390 to 750 nm, and its place is only rough.", "The lowest plasmon is taken as the first energy at which ε₁ rises through zero with an ε₂ under 2, or under 5 if that zero is sharp. The strongest peak of energy loss can lie far higher. Over 8 eV ε₁ often grazes zero, so the plasmon can be many eV wide, and another zero could have counted. Its energy hasn't been tested against measurement."], "structure": {"cell": {"a": 6.596}, "sites": [["Sc", "8c", 0.25, 0.25, 0.25], ["Pt", "4a", 0, 0, 0], ["Zn", "4b", 0.5, 0.5, 0.5]], "relaxed_in": "r²SCAN", "starting_structure": "a calculated one from the Open Quantum Materials Database"}, "values": {"unscreened_plasma_energy_of_free_electrons_eV": 4.54, "lowest_plasmon_eV": 13.43, "interband_onset_eV": null, "reflectance_percent": {"450 nm": 30, "550 nm": 28, "633 nm": 45, "650 nm": 49}, "permittivity_at_633_nm": {"ε1": -2.5, "ε2": 6.3}, "dip_in_reflectance": {"wavelength_nm": 520, "reflectance_percent": 24}, "interband_ε2": {"0.5 eV": 65, "0.75 eV": 59, "1 eV": 26, "1.25 eV": 13, "1.5 eV": 8.4, "2 eV": 5.9, "3 eV": 7.8, "5 eV": 11}, "plasmonic_quality_−ε1/ε2_at_633_nm": 0.4, "colour_CIELAB": {"L*": 63, "a*": 16, "b*": 2, "C*": 16}, "sunlight_absorbed_by_an_opaque_piece_percent": 43, "daylight_through_a_10_nm_film_percent": 57, "absorption_of_a_small_sphere_in_water_um2_per_um3": {"400 to 700 nm": 23, "700 to 1350 nm": 8.4}, "mean_interband_ε2_from_800_to_2500_nm": 32}, "ground_state": {"method": "r²SCAN", "program": "dft", "energy_above_hull_meV_per_atom": 0, "magnetic_order": "none"}, "notes_on_the_results": {"notes": ["The mean ε₁ first rises through zero at 2.18 eV, but with an ε₂ of 5.5 that is too damped to count as a plasmon. The lowest zero that is sharp, or has little loss, is the plasmon at 13.43 eV.", "Up to 8 eV, the mean ε₂ of the transitions between bands has a local peak of 14 at 4.3 eV. It is already over 1 at 0.3 eV, the lowest energy that is looked at, so no onset is given. A clear window, in which it stays under 1 just above the plasmon, is looked for only where the plasmon lies under 5 eV.", "Between 0.5 and 5 eV, a small sphere of it in water absorbs with its most prominent peak at 2.00 eV, where its cross-section for each volume is 33 μm² per μm³ and ε is −2.0 + 6.1i. By 5 eV that cross-section has risen further, to 45. The sphere's plasmon needs ε₁ near −3.5 and a small ε₂."]}, "run_times": {"this_property": ["r²SCAN single point with independent-particle optics (4 atoms, 1,024 k-points, 64 bands, k·p interpolation between the k-points): 25 s on 4 vCPUs (AMD EPYC)."]}}